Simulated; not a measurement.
{"formula": "Pd2Zn3", "space_group": "R-3m", "property": "electric field gradients and quadrupole couplings", "method": {"name": "r²SCAN", "program": "our DFT code", "known_error": "In our tests on 74 crystals, 83 quadrupole couplings of various elements lay typically 10% from the measured ones, and within 25% four times in five, though small ones can be far off."}, "notes": ["The gradients are for atoms at rest. Vzz is the tensor's principal value of largest size. A coupling is the size of eQVzz/h, for the isotope's tabulated quadrupole moment Q (Stone, IAEA, INDC(NDS)-0833, 2021). A site's number counts its element's sites in the structure's order.", "The gradient at Pd is what is left of large parts that cancel. In our repeats of gradients over 0.3 × 10²¹ V/m² that passed our other checks, our DFT code's and VASP's sizes differed by over a quarter at 3 of 36 sites of Pd and 12 of 55 of Pt."], "caution": "Some of these results are doubtful; see the notes after them.", "structure": {"cell": {"a": 4.199, "c": 13.798}, "sites": [["Pd", "6c", 0, 0, 0.3977], ["Zn", "3a", 0, 0, 0], ["Zn", "6c", 0, 0, 0.2012]], "relaxed_in": "r²SCAN", "starting_structure": "a calculated one from the Alexandria database"}, "values": {"sites": {"Pd": {"Vzz_1e21_V_per_m2": -6.05, "asymmetry": 0.0, "isotope": "105Pd", "quadrupole_coupling_size_MHz": 96.6, "highest_NQR_line_MHz": 29.0}, "Zn1": {"Vzz_1e21_V_per_m2": 4.76, "asymmetry": 0.0, "Vzz_axis": "along c (towards a neighbouring Zn)", "isotope": "67Zn", "quadrupole_coupling_size_MHz": 14.1, "highest_NQR_line_MHz": 4.22}, "Zn2": {"Vzz_1e21_V_per_m2": 1.24, "asymmetry": 0.02, "Vzz_axis": "along c (along its bonds to Pd and Zn)", "isotope": "67Zn", "quadrupole_coupling_size_MHz": 3.66, "highest_NQR_line_MHz": 1.1}}}, "ground_state": {"method": "r²SCAN", "program": "our DFT code", "energy_above_hull_meV_per_atom": 41, "magnetic_order": "none"}, "notes_on_the_results": {"notes": ["At Pd, a coarser mesh of k-points may change the gradient by up to a quarter, or by 0.04 × 10²¹ V/m² where it is small.", "The remaining notes are on the crystal's structure and ground state.", "The crystal's relaxation began in space group C2/m with 5 atoms in the primitive cell, and ended within 0.03 Å of the higher symmetry of space group R-3m."]}, "run_times": {"this_property": ["Our DFT code, r²SCAN single point with electric field gradients, 2 runs (5 atoms): 8 s (2,700 k-points) and 29 s (6,000 k-points) on 16 vCPUs."]}}